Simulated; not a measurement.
{"formula": "Li3AlN2", "space_group": "Ia-3", "property": "point defect", "of": {"defect": "Al on N's site", "site": ["N", "24d", 0.217, 0, 0.25]}, "method": {"name": "HSE06 supercell at one k-point, with the atoms held where r²SCAN left them after a search in PBEsol, and corrected for its size", "program": "VASP 6.6.1, with our DFT code for the band gap and the permittivities, and pydefect 0.10.1 for the correction"}, "notes": ["The remaining notes are on the crystal's structure and ground state.", "The gap in r²SCAN is typically 20 to 30% too narrow, by our tests."], "caution": "Some of these results are doubtful; see the notes after them.", "values": {"host_band_gap_eV": 4.15, "stable_charges": [4, 3, 0, -1, -2], "further_charges_may_be_stable": true, "transition_levels": [{"charges": "+4/+3", "above_valence_band_eV": 2.2, "below_conduction_band_eV": 1.95}, {"charges": "+3/0", "above_valence_band_eV": 2.63, "below_conduction_band_eV": 1.52}, {"charges": "0/-1", "above_valence_band_eV": 3.32, "below_conduction_band_eV": 0.83}, {"charges": "-1/-2", "above_valence_band_eV": 4.0, "below_conduction_band_eV": 0.15}]}, "structure": {"cell": {"a": 9.425}, "sites": [["Li", "48e", 0.1112, 0.1515, 0.3757], ["Al", "16c", 0.1154, 0.1154, 0.1154], ["N", "8a", 0, 0, 0], ["N", "24d", 0.217, 0, 0.25]], "relaxed_in": "r²SCAN", "starting_structure": "a measured one from the Crystallography Open Database"}, "ground_state": {"method": "r²SCAN", "program": "our DFT code", "energy_above_hull_meV_per_atom": 0, "magnetic_order": "none"}, "notes_on_the_results": {"notes": ["Charges from +4 to −2 were calculated, in a supercell of 96 atoms whose images lie 9.4 Å apart. There, at one mean-value k-point, away from Γ, VASP relaxed 27 defect structures with PBEsol, and then, with r²SCAN, the best at each charge that the defect held. A relaxation stops, often at its first step in the second functional, once it is predicted to gain under 4 meV more in the first or 8 meV in the second, and that gain is counted. One that runs out of steps may have up to 50 meV left. The size correction (after Kumagai and Oba) uses a static permittivity of 9.0. Of two sites it is on the one that is lowest at a charge of −2, by 0.27 eV in PBEsol. Its other charges were started only there, and on another site its levels may differ.", "VASP then ran HSE06 on seven of the defect's structures and on the perfect cell, with the atoms held. Those are the states that were stable in r²SCAN or might become so, and the hybrid hasn't tested any other charge. The valence-band top is the perfect cell's highest level, moved by r²SCAN's step from its k-point to the true top, and the gap of 4.1 eV is HSE06's by our DFT code.", "As the Fermi level rises through the gap, the defect's charge seems to go from +4 to +3, then 0, then −1, then −2. (+4/+3) lies 2.20 eV above the valence-band top and 1.95 eV below the conduction-band bottom. (+3/0) lies 2.63 eV above the valence-band top and 1.52 eV below the conduction-band bottom. It takes more than one electron at once (negative U), and there the charge +2 lies 0.13 eV higher and +1 lies 0.16 eV higher. (0/−1) lies 3.32 eV above the valence-band top and 0.83 eV below the conduction-band bottom. (−1/−2) lies 4.00 eV above the valence-band top and 0.15 eV below the conduction-band bottom.", "Counting from the valence-band top, the study from r²SCAN's energies, in the same gap, has (+4/+3) at 2.22 eV; (+3/0) at 2.71 eV; (0/−1) at 3.44 eV.", "At a charge of −2, it has 6 Li at 2.18 to 2.30 Å and 2 Al at 2.29 Å, where N had 2 Al at 1.93 Å and 6 Li at 2.05 to 2.15 Å, and lies 0.3 Å off the site. At a charge of −1, with one unpaired electron and 55% of the atoms' spin on one Al and two Li, it has 6 Li at 2.20 to 2.33 Å and 2 Al at 2.29 to 2.32 Å, where N had 2 Al at 1.93 Å and 6 Li at 2.05 to 2.15 Å. At a charge of 0, with two unpaired electrons and 31% of the atoms' spin on one Al, it has 6 Li at 2.25 to 2.36 Å and 2 Al at 2.33 Å, where N had 2 Al at 1.93 Å and 6 Li at 2.05 to 2.15 Å. At a charge of +3, with one unpaired electron and 56% of the atoms' spin on one Al, two Li and one N, it has 3 N at 1.99 to 2.03 Å and 2 Li at 2.29 Å, where N had 2 Al at 1.93 Å and 6 Li at 2.05 to 2.15 Å (of which 4 Li are now 2.90 to 4.05 Å away and 2 Al are now 2.49 to 2.57 Å away), and lies 1.8 Å off the site, and one Li atom has moved 2.0 Å away from the defect's site. At a charge of +4, it has 3 N at 1.95 Å and 2 Li at 2.28 to 2.36 Å, where N had 2 Al at 1.93 Å and 6 Li at 2.05 to 2.15 Å (of which 4 Li are now 3.08 to 4.16 Å away and 2 Al are now 2.51 to 2.59 Å away), and lies 1.9 Å off the site, and one Li atom has moved 2.0 Å away from the defect's site.", "That near the conduction-band bottom, and at so high a charge, (−1/−2) may not lie in the gap at all, given the error of the correction for the cell's size.", "No charge more positive than +4 was calculated, though it may reach one, so a level may be missing. Each charge's spin was chosen at a k-point that splits degenerate levels, and in PBEsol unless another came close there, so a higher one may be the true one. Only the nearest neighbours are listed, so longer bonds may be left out.", "The study in r²SCAN has these doubts, which the hybrid hasn't tested. A separate search, for the crystal's doping limits, found this defect lower, with a formation energy at the valence-band top of −3.10 eV at a charge of +4, −1.04 eV at +3 and 1.79 eV at +2, though perhaps on another site. So a stable charge or a level may be missing or wrong here.", "HSE06 often makes so wide a gap too narrow, by a few tenths of an eV or, in the widest, by over 2 eV, so levels may lie further from one edge or both than is given, and one just inside the true gap may be missed."], "on_the_method": {"known_error": "This sort of defect wasn't checked systematically, but donors' levels deeper than 0.1 eV were 0.3 eV from measured ones on average, and anion vacancies' 0.5 eV."}}, "run_times": {"this_property": ["Our DFT code, r²SCAN single point (48 atoms, 3×3×3 k-mesh): 11 s on 4 vCPUs (Intel Xeon Platinum 8488C).", "Our DFT code, HSE06 single point with band energies (48 atoms, 3×3×3 k-mesh, bands at 2 k-points): 88 s on 16 vCPUs (Intel Xeon).", "Our DFT code, r²SCAN single point with band energies (48 atoms, 4×4×4 k-mesh, bands at 4 k-points): 7 s on 16 vCPUs (Intel Xeon).", "Our DFT code, r²SCAN DFPT Γ-point phonons, permittivity and Born charges with their ground state (48 atoms, 3×3×3 k-mesh, further k-points of its own for the field's response): 2.5 min on 4 vCPUs (Intel Xeon 6975P-C).", "pydefect, finite-size charge corrections, 36 runs: 1 to 3 s each on 4 vCPUs, summing to 74 s.", "Its runs, timed or not, include those on the perfect crystal, and the semilocal search for the defect's structures."]}}